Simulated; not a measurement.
{"formula": "MnAuInTe3", "space_group": "Cmcm", "property": "magnetic ground state among collinear orders", "method": {"name": "r²SCAN+rVV10", "program": "dft", "known_error": "On metals of V to Ni other than oxides and halides in our tests, it told rightly whether a magnet has a net moment or is an antiferromagnet in 82 of 96, made strong magnets' net moments 14% too large on average, and gave moments to 13 of 22 that have no magnetic order. Its competing phases and elements may have used any of our builds. Put on one zero, their energies agreed within 0.13 meV per atom in nine of ten, but about one magnetic run in fifty ended in another state."}, "notes": ["The moments are spins alone, and a site's is that within a sphere whose radius is about 0.4 of its atom's shortest bond.", "A label such as Te2 counts that element's sites, in the structure's order.", "The values with spin–orbit coupling rest on a further run, with no atom moved and the spins started along c. All the others leave it out.", "The polarisation is averaged over about 0.1 eV.", "Moments that are too large can reverse the polarisation's sign, as they do in iron.", "In our tests, without rVV10, r²SCAN made most magnetic metals' net moments too large, a few by over half. A weak moment can be several times too large, and even a large one may not be real."], "caution": "Some of these results are doubtful; see the notes after them.", "structure": {"cell": {"a": 4.081, "b": 13.506, "c": 11.48}, "sites": [["Mn", "4a", 0, 0, 0], ["Au", "4c", 0, 0.3445, 0.25], ["In", "4c", 0, 0.7012, 0.25], ["Te", "4c", 0, 0.0401, 0.25], ["Te", "8f", 0, 0.3639, 0.0211]], "relaxed_in": "r²SCAN+rVV10", "starting_structure": "a calculated one from the Open Quantum Materials Database"}, "values": {"magnetic_order": "ferromagnetic", "kind_of_order_is_decided_in_this_method": true, "net_moment_μB_per_formula_unit": 3.93, "magnetisation_T": 0.29, "site_moments_μB": {"Mn": 4.06, "Te2": -0.1}, "spin_polarisation_at_fermi_level_percent": 35, "with_spin_orbit": {"sizes_of_spin_moments_μB": {"Mn": 4.07}, "net_spin_moment_μB_per_formula_unit": 3.95}, "without_it_on_the_same_k_points": {"sizes_of_spin_moments_μB": {"Mn": 4.06}, "net_spin_moment_μB_per_formula_unit": 3.94}, "list_of_orders": [{"order": "parallel spins", "energy_meV_per_magnetic_atom": 0}, {"order": "spins opposed in none of the Mn–Mn pairs at 4.08 Å, half at 5.74 Å and 1/4 at 7.05 Å", "energy_meV_per_magnetic_atom": 21}, {"order": "spins opposed in none of the Mn–Mn pairs at 4.08 Å, none at 5.74 Å and 1/4 at 7.05 Å", "energy_meV_per_magnetic_atom": 30}, {"order": "spins opposed in none of the Mn–Mn pairs at 4.08 Å, all at 5.74 Å and half at 7.05 Å", "energy_meV_per_magnetic_atom": 30}]}, "ground_state": {"method": "r²SCAN+rVV10", "program": "dft", "energy_above_hull_meV_per_atom": 73}, "notes_on_the_results": {"notes": ["By their coarse meshes of k-points, the list's energies can be several meV off.", "The crystal's relaxation began in space group Pnma with 24 atoms in the primitive cell, and ended within 0.03 Å of the higher symmetry of space group Cmcm.", "The pairs that Te bridges at over 140° are Mn–Te–Mn at 5.74 Å (159°).", "This is the lowest state found from 12 collinear starts. The list's distances and energies, per Mn, are from rougher runs with fewer k-points, on the structure relaxed from parallel spins. With the two compared states relaxed and with the full k-points, the best other state of short period (spins opposed in none of the pairs at 4.08 Å, all at 5.74 Å and half at 7.05 Å) lies 19.7 meV per Mn higher. An order that turns over less often, as with two layers up and two down, or unevenly, as with one spin in four, lies closer to parallel spins, at +18.6 meV per Mn with the full k-points, but isn't counted as the best other state. The list leaves out further states, from +46 up."]}}